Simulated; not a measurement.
{"material": "amorphous SiO₂/largely crystalline HfO₂ with an oxide layer of 75% Ag and 25% B", "family": "dipole layers between amorphous silica and largely crystalline hafnia", "design": {"dopant": "B", "codopant": "Ag", "share": 75}, "added_cations_1e14_per_cm2": {"Ag": 5.44, "B": 1.81}, "method": "Learned potentials made this structure. NEP89 quenched the two films, and PET-MAD relaxed them, and then, with every mass set to 25 u, melted the middle of the stack at 5000 K, held it at 3200 K for 4.5 ps, cooled it to 1400 K in 9 ps and then to 100 K, and relaxed it. r²SCAN at 500 eV (PAW, Γ point, dipole correction) then relaxed it for up to 12 steps, towards 0.12 eV/Å. Atoms tagged 0 stayed where the potentials put them, and those tagged 2 moved as one body. The undoped stacks' and crystalline oxides' values were calculated beforehand in the DFT code, with the same PAW files. A threshold shift is the vacuum step of a blank, which is the same stack with a layer of HfO₂, less this stack's.", "check_against_measurements": "This method missed its check: for six elements, differences between mean shifts were 0.32 V off, where 0.25 was allowed and predicting no change gives 0.44. That supports a large change's direction, and not its size. The other quantities are unchecked. No measured shift was compared for Ag. No measured shift was compared for B.", "limits": "There is no silicon channel, gate metal or fixed charge, and the layer was put at the interface by hand. The potentials have no explicit long-range electrostatics. PET-MAD's energies favour large dipoles more than r²SCAN's do, so it probably exaggerates differences between layers. The slab's free faces can set its gap. The melt's height is fixed by an assumed volume for each oxide, which the added thickness mostly repeats.", "note": "This is one small glass. Its step scatters from glass to glass by 0.6 to 1.2 V, depending on the layer, so only the mean of many is a prediction. A state's shares are as the DFT code divides it among the atoms, and another division would give other shares.", "zero_of_the_shifts": "The blank only adds HfO₂ to HfO₂, which should shift nothing, yet its vacuum step lies 0.26 ± 0.05 V from that of the stack with no layer, for an unknown cause. So the zero of these shifts is unsure by about that much, and those from the blank were mostly more negative than the measured ones.", "threshold_shift_of_all_cells_V": {"mean": -0.777, "standard_error": 0.094, "cells": 124, "mean_from_the_stack_with_no_layer": -0.51}, "r2SCAN": {"vacuum_step_hafnia_less_silica_eV": -0.709, "slab_gap_eV": 1.603, "highest_filled_state_shares": {"O": 0.63, "Si": 0.0, "Hf": 0.03, "B": 0.0, "Ag": 0.33}, "lowest_empty_state_shares": {"O": 0.3, "Si": 0.01, "Hf": 0.02, "B": 0.0, "Ag": 0.66}, "threshold_shift_V": -0.642, "largest_force_left_eV_per_angstrom": 0.1, "dopants": {"Ag": {"effective_coordination_number": 2.46, "oxygen_bond_angstrom": 2.238, "share_of_its_oxygens_on_Si": 0.31, "share_of_its_oxygens_on_Hf": 0.85}, "B": {"effective_coordination_number": 2.98, "oxygen_bond_angstrom": 1.369, "share_of_its_oxygens_on_Si": 0.2, "share_of_its_oxygens_on_Hf": 0.6}}, "Si_O_Si_bridges": 44, "oxygens_on_one_Si": 8, "O_O_bonds": 0}, "structure_from_the_learned_potentials": {"cell_angstrom": [10.5, 10.5, 28.0], "elements": "O O O O Si O O Si O Si O Si O O O O O Si Si O O Si Si Si O Si O O O Si O O O Si Si O O O Si O Si O O Si O Si O O Si O O O O O Si O O O O O O Si O Si Si O O O Si O O Si O O Hf O O O O O Hf O Hf Hf O O O Hf Hf O Hf Hf O O Hf Hf O O O O O O O O O Hf O O Hf Hf O O O O O O O Hf O O O Hf Hf Hf O Hf Hf O O O Hf O O O Hf O O O Hf O Hf O Hf O O O B O Ag Ag Ag B Ag O O Ag Ag O", "tags": "11101010110011101010101001111111010100000111000000000001100111001111000111221212221211212222211111112212122121221211212111211122221221122111212211111111111111", "positions_angstrom": [[2.501, 5.778, 11.633], [7.596, 7.827, 9.796], [9.695, 0.776, 11.542], [5.884, 2.443, 5.394], [0.57, 0.546, 10.696], [0.564, 1.267, 5.308], [7.127, 1.382, 11.919], [8.22, 1.629, 8.194], [9.067, 5.953, 8.939], [2.284, 4.671, 10.471], [4.979, 0.571, 7.159], [3.121, 4.092, 7.576], [6.864, 7.685, 12.332], [0.74, 9.737, 9.746], [4.345, 6.381, 12.886], [8.508, 2.124, 5.154], [9.637, 5.978, 11.544], [9.2, 8.319, 5.771], [1.462, 8.478, 8.944], [8.0, 7.351, 5.165], [5.662, 0.761, 9.829], [5.835, 0.018, 8.412], [6.614, 7.023, 10.89], [1.862, 1.843, 8.671], [3.276, 1.653, 5.525], [4.44, 7.843, 8.938], [8.374, 2.062, 9.699], [3.189, 4.792, 9.101], [0.739, 4.703, 9.968], [10.273, 5.99, 9.99], [8.831, 3.406, 11.8], [0.686, 7.268, 9.691], [7.012, 6.582, 7.442], [8.382, 4.95, 12.012], [3.934, 6.487, 6.063], [3.015, 8.454, 9.423], [9.583, 1.3, 7.39], [5.411, 6.386, 5.369], [4.66, 1.943, 6.343], [0.157, 7.94, 5.122], [6.974, 6.236, 5.84], [0.228, 1.882, 15.082], [3.182, 1.663, 9.577], [8.508, 1.902, 11.283], [1.915, 0.639, 7.579], [9.534, 1.0, 5.787], [1.792, 3.168, 7.708], [2.84, 7.321, 5.204], [8.152, 7.243, 8.402], [7.395, 0.229, 8.006], [2.162, 9.77, 5.318], [4.149, 7.168, 7.505], [7.429, 4.682, 5.522], [3.195, 5.057, 6.288], [1.643, 8.293, 5.701], [4.448, 1.696, 11.918], [5.16, 6.994, 10.131], [9.048, 9.944, 5.52], [7.467, 2.858, 7.436], [7.114, 5.448, 11.122], [2.484, 3.328, 11.379], [5.697, 0.741, 11.453], [4.41, 3.12, 7.432], [1.981, 0.748, 5.934], [3.034, 1.822, 11.191], [0.604, 1.802, 9.661], [5.497, 8.984, 8.557], [1.877, 0.754, 11.68], [7.337, 3.072, 5.828], [9.196, 7.953, 7.374], [1.437, 8.235, 7.298], [9.372, 2.283, 15.853], [5.991, 0.375, 14.55], [0.587, 8.673, 19.231], [2.273, 0.652, 22.45], [0.521, 7.051, 22.875], [5.668, 1.415, 17.865], [2.277, 9.899, 20.866], [9.52, 8.792, 17.178], [5.774, 9.906, 20.863], [9.272, 0.654, 22.448], [5.774, 7.38, 21.064], [9.45, 10.258, 18.702], [5.773, 0.656, 22.447], [7.749, 0.593, 19.168], [0.67, 0.796, 18.718], [5.773, 2.13, 21.057], [6.771, 1.185, 16.108], [7.524, 8.493, 21.346], [7.524, 4.611, 22.82], [5.773, 5.906, 22.452], [0.525, 3.239, 21.348], [4.025, 4.61, 22.823], [2.241, 3.596, 16.838], [7.73, 8.012, 16.909], [2.126, 2.508, 18.488], [4.144, 8.954, 19.164], [2.708, 5.094, 14.0], [5.568, 5.334, 14.613], [5.476, 9.804, 12.072], [0.523, 4.609, 22.82], [9.274, 7.374, 21.054], [1.863, 8.986, 16.888], [7.526, 7.053, 22.874], [7.56, 6.035, 16.598], [7.524, 3.243, 21.346], [2.273, 7.372, 21.06], [7.458, 3.658, 19.108], [4.022, 8.491, 21.35], [9.303, 4.384, 18.642], [7.524, 9.861, 22.822], [0.522, 9.858, 22.817], [7.402, 8.483, 19.01], [2.274, 2.122, 21.059], [3.073, 0.902, 17.877], [1.138, 6.434, 15.75], [4.021, 7.052, 22.878], [5.622, 3.457, 18.26], [9.275, 2.125, 21.059], [9.387, 3.675, 16.724], [3.889, 3.134, 19.247], [2.948, 5.332, 16.401], [4.023, 3.242, 21.348], [7.265, 4.598, 15.314], [4.687, 5.05, 17.4], [2.339, 9.797, 18.681], [2.273, 5.902, 22.452], [5.773, 4.658, 20.865], [4.023, 1.802, 22.874], [4.025, 9.86, 22.824], [6.162, 9.04, 13.817], [7.522, 1.803, 22.872], [9.271, 9.902, 20.864], [8.309, 5.178, 13.613], [6.055, 10.12, 18.805], [9.274, 4.652, 20.862], [0.523, 1.8, 22.878], [0.438, 3.42, 19.22], [0.666, 7.344, 17.556], [7.842, 8.519, 14.88], [9.273, 5.905, 22.446], [6.476, 9.628, 16.872], [0.524, 8.488, 21.346], [2.276, 4.651, 20.867], [9.726, 6.216, 18.286], [8.079, 2.539, 14.882], [3.177, 5.696, 12.851], [6.198, 3.2, 16.323], [9.057, 7.782, 13.254], [1.537, 3.271, 14.17], [1.177, 0.238, 15.941], [5.029, 6.457, 14.091], [0.183, 5.682, 13.934], [5.024, 7.674, 14.717], [2.353, 6.354, 17.978], [4.516, 6.535, 19.088], [1.001, 8.378, 14.614], [8.805, 1.02, 16.759]]}, "structure_after_r2SCAN": {"cell_angstrom": [10.5, 10.5, 28.0], "elements": "O O O O Si O O Si O Si O Si O O O O O Si Si O O Si Si Si O Si O O O Si O O O Si Si O O O Si O Si O O Si O Si O O Si O O O O O Si O O O O O O Si O Si Si O O O Si O O Si O O Hf O O O O O Hf O Hf Hf O O O Hf Hf O Hf Hf O O Hf Hf O O O O O O O O O Hf O O Hf Hf O O O O O O O Hf O O O Hf Hf Hf O Hf Hf O O O Hf O O O Hf O O O Hf O Hf O Hf O O O B O Ag Ag Ag B Ag O O Ag Ag O", "tags": "11101010110011101010101001111111010100000111000000000001100111001111000111221212221211212222211111112212122121221211212111211122221221122111212211111111111111", "positions_angstrom": [[2.426, 5.86, 11.53], [7.619, 7.821, 9.801], [9.698, 0.776, 11.543], [5.884, 2.443, 5.394], [0.576, 0.55, 10.7], [0.564, 1.267, 5.308], [7.133, 1.419, 11.877], [8.22, 1.629, 8.194], [9.071, 5.931, 8.857], [2.267, 4.696, 10.434], [4.979, 0.571, 7.159], [3.121, 4.092, 7.576], [6.813, 7.688, 12.302], [0.755, 9.721, 9.778], [4.178, 6.756, 12.754], [8.508, 2.124, 5.154], [9.655, 6.004, 11.418], [9.2, 8.319, 5.771], [1.478, 8.479, 8.938], [8.0, 7.351, 5.165], [5.658, 0.837, 9.783], [5.835, 0.018, 8.412], [6.609, 7.008, 10.868], [1.862, 1.843, 8.671], [3.276, 1.653, 5.525], [4.444, 7.838, 8.935], [8.406, 2.068, 9.688], [3.196, 4.804, 9.082], [0.74, 4.674, 9.881], [10.288, 5.969, 9.894], [8.881, 3.429, 11.754], [0.698, 7.248, 9.617], [7.012, 6.582, 7.442], [8.446, 4.982, 11.91], [3.934, 6.487, 6.063], [3.025, 8.457, 9.427], [9.583, 1.3, 7.39], [5.411, 6.386, 5.369], [4.66, 1.943, 6.343], [0.157, 7.94, 5.122], [6.974, 6.236, 5.84], [0.109, 2.197, 14.775], [3.171, 1.684, 9.586], [8.527, 1.923, 11.271], [1.915, 0.639, 7.579], [9.534, 1.0, 5.787], [1.792, 3.168, 7.708], [2.84, 7.321, 5.204], [8.152, 7.243, 8.402], [7.395, 0.229, 8.006], [2.162, 9.77, 5.318], [4.149, 7.168, 7.505], [7.429, 4.682, 5.522], [3.195, 5.057, 6.288], [1.643, 8.293, 5.701], [4.451, 1.723, 11.903], [5.174, 6.951, 10.083], [9.048, 9.944, 5.52], [7.467, 2.858, 7.436], [7.126, 5.444, 11.082], [2.495, 3.376, 11.373], [5.702, 0.785, 11.406], [4.41, 3.12, 7.432], [1.981, 0.748, 5.934], [3.033, 1.86, 11.197], [0.601, 1.789, 9.652], [5.501, 8.989, 8.581], [1.876, 0.787, 11.689], [7.337, 3.072, 5.828], [9.196, 7.953, 7.374], [1.437, 8.235, 7.298], [9.247, 2.546, 15.551], [5.87, 0.544, 14.298], [0.475, 9.057, 18.905], [2.118, 1.015, 22.106], [0.365, 7.414, 22.53], [5.494, 1.627, 17.539], [2.121, 10.262, 20.522], [9.425, 9.149, 16.899], [5.618, 10.269, 20.518], [9.117, 1.016, 22.104], [5.618, 7.742, 20.719], [9.336, 10.634, 18.366], [5.618, 1.019, 22.103], [7.578, 0.845, 18.821], [0.543, 1.182, 18.431], [5.618, 2.492, 20.713], [6.663, 1.394, 15.817], [7.369, 8.856, 21.002], [7.368, 4.973, 22.475], [5.618, 6.268, 22.107], [0.369, 3.601, 21.004], [3.869, 4.972, 22.479], [2.011, 3.955, 16.55], [7.708, 8.191, 16.726], [1.946, 2.877, 18.199], [3.996, 9.308, 18.811], [2.708, 5.34, 13.909], [5.637, 5.51, 14.137], [5.501, 9.81, 11.932], [0.368, 4.971, 22.475], [9.118, 7.737, 20.709], [1.778, 9.327, 16.588], [7.371, 7.416, 22.529], [7.379, 6.205, 16.411], [7.369, 3.606, 21.001], [2.118, 7.734, 20.716], [7.309, 3.954, 18.756], [3.867, 8.854, 21.006], [9.108, 4.78, 18.3], [7.368, 10.223, 22.477], [0.366, 10.221, 22.473], [7.237, 8.702, 18.729], [2.118, 2.484, 20.714], [2.879, 1.301, 17.471], [1.124, 6.888, 15.464], [3.866, 7.414, 22.534], [5.473, 3.679, 17.929], [9.119, 2.487, 20.714], [9.19, 3.989, 16.36], [3.742, 3.464, 18.908], [2.814, 5.649, 16.141], [3.867, 3.605, 21.004], [7.166, 4.776, 15.103], [4.581, 5.3, 17.033], [2.214, 10.211, 18.351], [2.118, 6.265, 22.108], [5.617, 5.02, 20.52], [3.867, 2.164, 22.53], [3.869, 10.223, 22.479], [6.155, 9.154, 13.74], [7.367, 2.166, 22.528], [9.116, 10.265, 20.519], [8.379, 5.271, 13.501], [5.906, 10.351, 18.454], [9.119, 5.014, 20.518], [0.368, 2.162, 22.533], [0.232, 3.814, 18.854], [0.603, 7.723, 17.301], [7.876, 8.665, 14.662], [9.118, 6.267, 22.101], [6.445, 9.822, 16.549], [0.369, 8.851, 21.001], [2.12, 5.013, 20.523], [9.532, 6.616, 17.841], [7.936, 2.693, 14.591], [3.095, 5.943, 12.743], [6.037, 3.389, 16.008], [9.085, 7.995, 12.942], [1.381, 3.64, 13.906], [1.102, 0.531, 15.557], [5.004, 6.666, 13.87], [-0.312, 5.897, 14.402], [5.041, 7.787, 14.668], [2.219, 6.668, 17.737], [4.642, 6.927, 18.589], [1.007, 8.707, 14.178], [8.74, 1.316, 16.516]]}, "run_times": ["melt and quench of 2 cells with the learned potential PET-MAD, 64 runs (158 atoms): 3,214 to 6,331 s each on 4 vCPUs (AMD EPYC, Intel Xeon).", "r²SCAN relaxation, 126 runs (158 atoms): 135 to 856 s each on 16 vCPUs (AMD EPYC, Intel Xeon).", "HSE06 single point, 4 runs (158 atoms): 378 to 540 s each on 16 vCPUs (AMD EPYC)."]}